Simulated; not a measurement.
{"formula": "RuIn3", "space_group": "P4_2/mnm", "property": "relaxed structure and ground state", "method": {"name": "optB86b-vdW", "program": "VASP 6.6.1", "in_general": "The crystal is relaxed with density functional theory in VASP, a plane-wave PAW code, using optB86b-vdW, a nonlocal van der Waals functional, with spin. DFT starts from a learned potential's guess (PET-MAD or PET-OMat) where that lies near the starting structure, and from the starting structure too where the guess goes far. A few collinear magnetic orders are tried wherever a moment survives, and the relaxation keeps the starting symmetry unless such an order lowers it. All this is at 0 K, for perfectly ordered crystals, without zero-point energy, spin–orbit coupling or a Hubbard U. VASP gives the energies, forces and stresses, and our own optimiser moves the atoms and the cell, with the stress corrected for the finite cutoff."}, "values": {"volume_Å3_per_atom": 22.52, "density_g_per_cm3": 8.21, "formation_energy_eV_per_atom": -0.121, "band_gap_eV": 0.19, "least_direct_gap_eV": 0.57, "magnetic_order": "none"}, "structure": {"cell": {"a": 7.032, "c": 7.287}, "sites": [["Ru", "4f", 0.1543, 0.1543, 0], ["In", "4c", 0, 0.5, 0], ["In", "8j", 0.3441, 0.3441, 0.2622]], "relaxed_in": "optB86b-vdW", "starting_structure": "a calculated one from the Materials Project", "before_relaxation": {"space_group": "P4_2/mnm", "cell": {"a": 7.029, "c": 7.314}, "sites": [["Ru", "4f", 0.1559, 0.1559, 0], ["In", "4c", 0, 0.5, 0], ["In", "8j", 0.3447, 0.3447, 0.2635]]}}, "notes_on_the_results": {"notes": ["Relaxed RuIn₃: space group P4_2/mnm, 16 atoms in the primitive cell, 22.52 Å³ per atom, 8.21 g/cm³", "Neighbours: Ru has 8 In (2 at 2.66, 2 at 2.69 and 4 at 2.79 Å) and 1 Ru at 3.07 Å. In1 has 2 Ru at 2.66 Å (180° apart) and 8 In (4 at 3.17 and 4 at 3.27 Å). In2 has 3 Ru (1 at 2.69 and 2 at 2.79 Å) and 5 In (1 at 3.10, 2 at 3.17 and 2 at 3.27 Å).", "Formation energy: −0.121 eV per atom, from hcp Ru (space group P6_3/mmc) and tetragonal In (space group I4/mmm).", "Magnetism: no moments survive from a start with parallel spins.", "Band gap (optB86b-vdW): 0.19 eV, indirect, from a point near k = (0.46, 0.42, 0.5) to a point near k = (0, 0, 0.4). The least direct gap is 0.57 eV, at a point near k = (0.41, 0.41, 0). Here k is in the reciprocal axes of the conventional cell."]}, "run_times": {"this_calculation": ["VASP, optB86b-vdW single point, 3 runs (16 atoms): from 97 s (3×3×3 k-mesh, spin-polarised, light settings) to 3.9 min (64 k-points) on 32 vCPUs, summing to 8.7 min.", "The learned potential PET-OMat, finite-difference Hessian to precondition DFT's relaxation (16 atoms): 14 s on 4 vCPUs (Intel Xeon).", "VASP, optB86b-vdW relaxation (16 atoms, 36 k-points, 3 steps): 6.0 min on 32 vCPUs (AMD EPYC).", "VASP, optB86b-vdW single point with band energies (16 atoms, 54 k-points, bands at 89 k-points): 12 min on 32 vCPUs (Intel Xeon).", "Together these used 14 vCPU-hours."]}}